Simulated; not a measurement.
{"series": "The residual resistivity of Ru2Al3 (Os2Al3 type) with defects, about 12 for each 100 of all the crystal's sites", "what_changes": "the defect", "about": "These values are gathered from the members' own records, and the series may have further members that aren't given here. A pair of members is compared in the methods that have both. The methods disagree on it if two put it in opposite orders, each by more than any stated margin, and it's otherwise too close to tell if one is within that margin. Signs are counted likewise. A percentage is null where the mean size is within the margin. Agreement between methods doesn't show that they're right.", "quantities": [{"quantity": "the residual resistivity, in µΩ·cm", "methods_and_checks": [{"for": ["Al on sites of Ru", "Ru on sites of Al", "vacancies on sites of Al", "vacancies on sites of Ru"], "about": "The Kubo–Greenwood formula on plane-wave DFT in VASP, with our own extrapolation from an added scattering rate η to none, in three random supercells of about 200 sites, with their atoms at rest after relaxations by a learned potential and then PBEsol. The cells' scatter leaves a value unsure by several per cent or more, in all the methods alike, so close members' order is unsure. We didn't calculate whether a crystal would hold so much disorder. We compared about 680 of our results with about 3 defects for each 100 sites, in PBEsol, with the dilute limit by another method and program, which they needn't match exactly. In hosts with ample carriers, about 530 defects with no spin gave a median of 0.99 times that limit, with four fifths between 0.78 and 1.22 times, and all between 0.3 and 2.5. Another 70 weak scatterers, whose limit is under 5 µΩ·cm, gave 0.8 to 2.3 times, and 34 that were run with spin 0.2 to 1.9. In semimetals and other hosts with few carriers, 46 gave 0.1 to 3.3 times. That leaves out the cases that we call unresolved and ten whose guests lay in another place, and no larger amount was compared. The functionals share these errors, so their spread is no bound on them. This method narrowly passed its lab check on crystals. r²SCAN (or PBEsol, for three with moments) was off by a factor of 1.32 on average, where our limit for passing is 1.35, against the measured residual resistivities of 21 crystals with 2 to 26% of vacancies or solutes. It gave 0.6 to 1.3 times the measured value, but 3.5 times for one nitride whose perfect crystal is unstable. It put in the right order all ten pairs that differ only in amount, and whose measured values differ by over 20%. None had interstitials or exchanged atoms, and none was of NiAl, TiN, Ru, Mo, Rh or Ir."}, {"for": ["O between the sites"], "about": "The Kubo–Greenwood formula on plane-wave DFT in VASP, with our own extrapolation from an added scattering rate η to none, in three random supercells of about 200 sites, with their atoms at rest after relaxations by a learned potential and then PBEsol. That potential alone chose the place between the sites. The cells' scatter leaves a value unsure by several per cent or more, in all the methods alike, so close members' order is unsure. We didn't calculate whether a crystal would hold so much disorder. We compared about 680 of our results with about 3 defects for each 100 sites, in PBEsol, with the dilute limit by another method and program, which they needn't match exactly. In hosts with ample carriers, about 530 defects with no spin gave a median of 0.99 times that limit, with four fifths between 0.78 and 1.22 times, and all between 0.3 and 2.5. Another 70 weak scatterers, whose limit is under 5 µΩ·cm, gave 0.8 to 2.3 times, and 34 that were run with spin 0.2 to 1.9. In semimetals and other hosts with few carriers, 46 gave 0.1 to 3.3 times. That leaves out the cases that we call unresolved and ten whose guests lay in another place, and no larger amount was compared. The functionals share these errors, so their spread is no bound on them. This method narrowly passed its lab check on crystals. r²SCAN (or PBEsol, for three with moments) was off by a factor of 1.32 on average, where our limit for passing is 1.35, against the measured residual resistivities of 21 crystals with 2 to 26% of vacancies or solutes. It gave 0.6 to 1.3 times the measured value, but 3.5 times for one nitride whose perfect crystal is unstable. It put in the right order all ten pairs that differ only in amount, and whose measured values differ by over 20%. None had interstitials or exchanged atoms, and none was of NiAl, TiN, Ru, Mo, Rh or Ir."}], "members": [{"member": "Al on sites of Ru", "note": "Above about 300 µΩ·cm, localisation and the functionals' too small gaps matter, so the true value may be far higher.", "r²SCAN": 354.0, "PBEsol": 327.0, "LDA": 322.0}, {"member": "O between the sites", "note": "In r²SCAN the cells differ so much that the value is over 15% unsure. A cell changed its shape by 8%, which a film's surroundings might not allow. So it may no longer have the named structure.", "r²SCAN": 73.4, "PBEsol": 67.5, "LDA": 67.1}, {"member": "Ru on sites of Al", "note": "Its moments began parallel, and its electrons' spins never flip. Unaligned moments or spin–orbit coupling could raise the value. r²SCAN tends to overestimate metals' moments. A cell changed its shape by 4%, which a film's surroundings might not allow.", "PBEsol": 252.0, "r²SCAN": 282.0, "LDA": 245.0}, {"member": "vacancies on sites of Al", "note": "In the relaxation up to 48% of a cell's atoms on sites moved by over 0.6 Å, so the lattice has partly rebuilt itself, and the name says only how it began. A cell changed its shape by 10%, which a film's surroundings might not allow. A relaxation stopped early, with forces of up to 0.23 eV/Å and pressures of up to 0.1 GPa.", "r²SCAN": 202.0, "PBEsol": 186.0, "LDA": 184.0}, {"member": "vacancies on sites of Ru", "r²SCAN": 165.0, "PBEsol": 160.0, "LDA": 160.0}], "agreement": {"margin": 2.0, "all methods": {"on_each_member's_sign": {"agree": 5, "disagree": 0}, "on_each_pair's_order": {"agree": 10, "disagree": 0}}, "PBEsol against r²SCAN": {"on_each_member's_sign": {"agree": 5, "disagree": 0}, "on_each_pair's_order": {"agree": 10, "disagree": 0}, "mean_difference": -16.8, "mean_absolute_difference_as_percent_of_the_mean_size": 7.8, "mean_absolute_difference_in_changes_between_members_as_percent_of_their_mean_size": 10.5}, "LDA against r²SCAN": {"on_each_member's_sign": {"agree": 5, "disagree": 0}, "on_each_pair's_order": {"agree": 10, "disagree": 0}, "mean_difference": -19.7, "mean_absolute_difference_as_percent_of_the_mean_size": 9.1, "mean_absolute_difference_in_changes_between_members_as_percent_of_their_mean_size": 13.2}}}]}